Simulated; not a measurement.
{"formula": "MgZn2O3", "space_group": "Imm2", "property": "point defect", "of": {"defect": "Li on Mg's site"}, "method": {"name": "r²SCAN supercell at one k-point, searched from several starting structures in PBEsol, corrected for its size, and set against HSE06's band edges", "program": "VASP 6.6.1, with our DFT code for the band edges and the permittivity, and pydefect 0.10.1 for the correction", "known_error": "Twenty-four acceptors' levels were 0.26 eV from measured ones on average, and mostly too deep, and localised holes were up to 0.8 eV too deep; formation energies were 0.5 eV off for Schottky and Frenkel pairs, nearly all in halides, and a like calculation of neutral oxygen vacancies was 0.8 eV off."}, "notes": ["Charges from +3 to −1 were calculated, in a supercell of 54 atoms whose images lie 9.6 Å apart. There, at one mean-value k-point, away from Γ, VASP relaxed 14 defect structures with PBEsol, and then, with r²SCAN, the best at each charge that the defect held. A relaxation stops, often at its first step in the second functional, once it is predicted to gain under 4 meV more in the first or 8 meV in the second, and that gain is counted. One that runs out of steps may have up to 50 meV left. The size correction (after Kumagai and Oba) uses a static permittivity of 7.5 to 7.8 by axis.", "The remaining notes are on the crystal's structure and ground state.", "The gap of an oxide of Zn, Cd, In or tetravalent Sn in r²SCAN is often half the real one."], "caution": "Some of these results are doubtful; see the notes after them.", "structure": {"cell": {"a": 3.231, "b": 9.662, "c": 4.536}, "sites": [["Mg", "2a", 0, 0, 0], ["Zn", "4d", 0, 0.3333, 0.9961], ["O", "2b", 0, 0.5, 0.7443], ["O", "4d", 0, 0.1656, 0.7481]], "relaxed_in": "r²SCAN", "starting_structure": "a calculated one from the Alexandria database"}, "values": {"host_band_gap_eV": 3.21, "stable_charges": [0, -1], "further_charges_may_be_stable": true, "transition_levels": [{"charges": "0/-1", "above_valence_band_eV": 0.89, "below_conduction_band_eV": 2.31, "kind": "hole localised at the defect"}], "formation_energy_with_fermi_level_at_valence_band_top_eV": {"0": 1.43, "-1": 2.32}, "formation_energy_with_fermi_level_in_mid_gap_eV": 0.72, "growth_for_these_energies": {"favours_the_defect": "most", "chemical_potentials_from_elements_at_0_K_eV": {"Li": -2.47, "Mg": -4.85}, "in_equilibrium_with": ["the phases into which the crystal would decompose, in its place", "O₂ gas at 1000 K and 1 bar", "solid MgO from the Materials Project", "solid ZnO from the Materials Project", "solid Li₁₀Zn₄O₉ from the Materials Project"]}, "unpaired_electrons": {"0": 1, "-1": 0}, "capture_of_a_carrier": {"charge_before": 0, "captures": "electron", "zero_phonon_line_eV": 2.31, "relaxation_energy_eV": 0.69, "mean_phonon_energy_meV": 52, "huang_rhys_factor": 13.3, "classical_barrier_to_nonradiative_capture_eV": 0.95, "emission_peak_if_radiative_eV": 1.62, "emission_width_at_300_K_eV": 0.51}}, "ground_state": {"method": "r²SCAN", "program": "our DFT code", "energy_above_hull_meV_per_atom": 47, "magnetic_order": "none"}, "notes_on_the_results": {"notes": ["Aligned by the mean electrostatic potential, HSE06's valence-band top lies 0.91 eV below r²SCAN's, and its conduction-band bottom 0.31 eV above r²SCAN's, whose gap is 1.98 eV with the supercell's settings. Unless it is said below, a deep level stays put while those edges move, so its depth changes by that edge's shift.", "At the level (0/−1) the hole is localised on a single O (one with 1 Li, 1 Mg and 2 Zn neighbours). Its energy is taken from the orbital that it empties, in the distorted cell with that orbital filled, since r²SCAN would spread it out, and moves with the valence-band top from r²SCAN to HSE06. It isn't known whether the defect can turn positive, since no starting structure put a second hole into the first one's distortion.", "At a charge of −1, it has 4 O at 1.95 to 1.99 Å, where Mg had 4 O at 1.96 Å. At a charge of 0 the defect has the localised hole. 53% of its orbital is on one O, with 14% in all on two Zn and 8% on another O nearby. The first O's bond to Mg, of 1.93 Å, lengthens by 0.06 Å, its 2 bonds to Zn, of 1.93 Å, lengthen by 0.03 Å, and its bond to Li, of 1.95 Å, lengthens by 0.40 Å. The O moves 0.22 Å relative to those neighbours.", "These energies put the crystal 47 meV per atom above its competing phases of other formulas, so it is taken as level with them, which narrows the chemical potentials' range or fixes them.", "At a charge of 0 the defect can capture an electron from the conduction-band bottom, which frees 2.31 eV. The atoms then move, by 1.7 amu^½ Å in mass-weighted distance, and give 0.69 eV to phonons, so the emission peaks at 1.62 eV. Of that relaxation, 0.30 eV is the correction for the cell's size, mostly for the ions' polarisation beyond it. The motion and its forces are only those within the cell. By the forces that set off that motion, the phonons' mean energy is 52 meV, and so the Huang–Rhys factor is 13. That makes the band 0.45 eV wide at half its height in the cold, and 0.51 eV at 300 K. The two states' parabolas cross 0.95 eV up, which is the classical barrier to capture without light. Any error in HSE06's gap passes into these energies. Stiff modes rule the phonons' mean energy, so the Huang–Rhys factor is a lower bound. In our tests in GaN, this method's emission peaks were 0.15 to 0.9 eV too low.", "O₂ is taken as no richer than at 1000 K and 1 bar, and all else is at 0 K. With the Fermi level less than 0.88 eV below the conduction-band bottom its energy is below zero, so it would form until it had pushed the Fermi level back.", "Only the nearest neighbours are listed, so longer bonds may be left out. HSE06 often makes so wide a gap too narrow, by a few tenths of an eV or, in the widest, by over 2 eV, so levels may lie further from one edge or both than is given, and one just inside the true gap may be missed. The edges' error also passes into the formation energies of charged states, and of those with a shallow or localised carrier."]}, "run_times": {"this_property": ["Our DFT code, r²SCAN single point (6 atoms, 128 k-points): 6 s on 4 vCPUs (AMD EPYC).", "Our DFT code, HSE06 single point with band energies (6 atoms, 135 k-points, bands at 1 k-point): 20 s on 16 vCPUs (AMD EPYC).", "Our DFT code, r²SCAN single point with band energies (6 atoms, 243 k-points, bands at 4 k-points): 9 s on 4 vCPUs (AMD EPYC).", "Our DFT code, r²SCAN DFPT Γ-point phonons, permittivity and Born charges with their ground state (6 atoms, 192 k-points, further k-points of its own for the field's response): 48 s on 4 vCPUs (Intel Xeon 6975P-C).", "pydefect, finite-size charge corrections, 18 runs: 2 to 4 s each on 4 vCPUs (AMD EPYC), summing to 47 s.", "Its runs, timed or not, include those on the perfect crystal, and any on an element, but not those behind its hull of competing phases."]}}